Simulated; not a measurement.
{"formula": "In2TeSe", "space_group": "P-6m2", "property": "effective masses", "method": {"name": "r²SCAN+rVV10 without spin–orbit coupling or phonons, as the bare bands' conductivity masses, averaged over each edge's carriers at 300 K", "program": "The DFT code and BoltzTraP2 26.3.1", "known_error": "In our tests against HSE06 with spin–orbit coupling, r²SCAN's mean masses were 8% off for the electrons of 12 semiconductors and 13% off for the holes of nine, which were mostly too light."}, "notes": ["A carrier's mass is the harmonic mean over directions.", "The distance to the next band is the least at one k-point, among the states within 0.1 eV of the edge.", "Spin–orbit coupling on its heavy atoms can change the masses markedly.", "The remaining notes are on the crystal's structure and ground state.", "The ground state's two gaps alone don't show whether spin–orbit coupling has inverted the bands."], "caution": "The crystal's structure or ground state is in some doubt; see the notes after the results.", "values": {"electron_mass_mₑ": 0.11, "electron_masses_by_direction_mₑ": {"in the ab plane": 0.15, "along c": 0.075}, "electron_density_of_states_mass_mₑ": 0.11, "effective_density_of_conduction_states_at_300_K_per_cm3": 8.7e+17, "conduction_bottom_at": "Γ", "distance_to_the_next_conduction_band_eV": 1.23, "hole_mass_mₑ": 0.24, "hole_masses_by_direction_mₑ": {"in the ab plane": 1.3, "along c": 0.09}, "hole_density_of_states_mass_mₑ": 0.55, "effective_density_of_valence_states_at_300_K_per_cm3": 1e+19, "valence_top_at": "Γ", "distance_to_the_next_valence_band_eV": 0.42}, "structure": {"cell": {"a": 4.17, "c": 17.248}, "sites": [["In", "2g", 0, 0, 0.0803], ["In", "2h", "1/3", "2/3", 0.419], ["Te", "2i", "2/3", "1/3", 0.1647], ["Se", "2g", 0, 0, 0.3504]], "relaxed_in": "r²SCAN+rVV10", "starting_structure": "a calculated one, made by putting other elements into a structure from the Materials Project or the Crystallography Open Database and relaxing it with the learned potential PET-OMat"}, "ground_state": {"method": "r²SCAN+rVV10", "program": "dft", "energy_above_hull_meV_per_atom": 19, "magnetic_order": "none"}, "notes_on_the_results": {"notes": ["The remaining notes are on the crystal's structure and ground state.", "In r²SCAN+rVV10, a gap as narrow as this crystal's is often half the real one, or less."]}, "run_times": {"this_property": ["r²SCAN+rVV10 single point with band energies, 2 runs (8 atoms, 128 k-points): 21 s (bands at 28 k-points) and 26 s (bands at 58 k-points) on 4 vCPUs (AMD EPYC).", "r²SCAN+rVV10 single point with band energies, 4 runs (8 atoms, 128 k-points): from 11 s (bands at 89 k-points) to 35 s (bands at 320 k-points) on 16 vCPUs, summing to 86 s.", "BoltzTraP2, band interpolation and Boltzmann transport (8 atoms, 2 bands, 227 irreducible k-points): 15 s on 4 vCPUs (AMD EPYC).", "Together these used 27 vCPU-minutes."]}}